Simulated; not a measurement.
{"formula": "Na2Ce2Br7", "space_group": "Imm2", "property": "orbital make-up of the electronic states", "method": {"name": "r²SCAN+U (U = 1 eV on Ce), with Löwdin's projections of the states", "program": "dft", "known_error": "We haven't tested it with a U on an f shell, and without a U another choice of orbitals often changes a share by 10 to 60% of itself, and typically moves a centre by 0.1 eV, or by 0.3 for an early metal's d and 0.7 for a metal's p."}, "notes": ["The DFT code projects the states on free atoms' orbitals, made orthogonal by Löwdin's method, and our own script averages over energy, so counts and shares are approximate.", "A shell's centre is the mean energy of the middle 80% of its filled states, over all its element's atoms, and its marks are the means around their 10% and 90% points. Its count includes its share of the bonds, so a formally empty shell has one too.", "Energies are from the valence-band top, and states are counted down to −12 eV, or −17 for Ce 5d and Br 4p. A shell may have gaps between its marks, so its centre is a mean and needn't be a level. Weight in a distant band can pull a mark far out, and the centre too.", "The U lowers the filled states of the shell that it acts on and raises the empty ones, so these figures depend on its size.", "The shares of the highest filled and the lowest empty state are means over any states that are degenerate with them. Those within 0.3 eV can differ, since a flatter band nearby can outweigh that state.", "The rest of the states lies in shells that aren't named, such as most elements' outer s, or in no orbital, as between the atoms. Most metals' empty p shells aren't projected on, so their neighbours' counts and shares take in part of that weight.", "The d shell of Ce is wide enough to take in part of the neighbours' states, so its weight in the filled states can be too high.", "These states are calculated without spin–orbit coupling, which would split Br 4p and Ce 4f.", "The remaining notes are on the crystal's structure and ground state.", "In our tests on UO₂, CeO₂ and CeF₃, the gap in r²SCAN+U was about 1 to 3 eV too narrow (against the measured gaps in Chen and Kaltsoyannis, J. Phys. Chem. C 126, 11426, 2022; Lukens et al., Chemical Science, 2023; and Itoh et al., Journal of Luminescence, 2009).", "r²SCAN+U can choose the wrong magnetic order, or give one to a crystal that really has none."], "caution": "The crystal's structure or ground state is in some doubt; see the notes after the results.", "values": {"filled_shells": {"Ce 5d": {"electrons_per_atom": 1.6, "centre_eV": null, "lower_mark_eV": null, "upper_mark_eV": -0.7}, "Ce 4f": {"electrons_per_atom": 1.3, "centre_eV": -1.18, "lower_mark_eV": -2.6, "upper_mark_eV": 0.0}, "Br 4p": {"electrons_per_atom": 5.5, "centre_eV": -4.5, "lower_mark_eV": -5.7, "upper_mark_eV": -3.3}}, "shares_within_0.3_eV_of_the_valence_band_top_percent": {"Ce 4f": 47, "Ce 5d": 44, "Br 4p": 5, "the rest": 5}, "shares_within_0.3_eV_of_the_conduction_band_bottom_percent": {"Ce 4f": 90, "Ce 5d": 7, "Br 4p": 2, "the rest": 1}, "shares_of_the_highest_filled_state_percent": {"Ce 4f": 53, "Ce 5d": 40, "Br 4p": 4, "the rest": 3}, "shares_of_the_lowest_empty_state_percent": {"Ce 4f": 95, "Ce 5d": 3, "Br 4p": 1, "the rest": 1}, "other_spins_edge_below_the_valence_band_top_eV": 3.02, "other_spins_edge_above_the_conduction_band_bottom_eV": 0.37, "top_and_bottom_have_opposite_spins": false}, "structure": {"cell": {"a": 4.333, "b": 15.957, "c": 9.371}, "sites": [["Na", "4d", 0, 0.2345, 0], ["Ce", "2a", 0, 0, 0.2634], ["Ce", "2b", 0, 0.5, 0.1969], ["Br", "2a", 0, 0, 0.927], ["Br", "4d", 0, 0.1077, 0.529], ["Br", "4d", 0, 0.3169, 0.3052], ["Br", "4d", 0, 0.3747, 0.6994]], "relaxed_in": "r²SCAN+U (U = 1 eV on Ce)", "starting_structure": "a calculated one from the Alexandria database"}, "ground_state": {"method": "r²SCAN+U", "program": "dft", "energy_above_hull_meV_per_atom": 43, "magnetic_order": "ferromagnetic", "kind_of_order_is_decided_in_this_method": false}, "notes_on_the_results": {"notes": ["Part of Ce 5d lies far down, among the s bands, which pull its lower mark down to −13.2 eV, and can pull its centre too, which comes out at −5.09 eV, so neither is given as a value.", "The remaining notes are on the crystal's structure and ground state.", "The magnetic order is undecided, since the lowest states are too close to rank with confidence.", "The magnetic order is in doubt, since the runs that ranked the orders may have filled the orbitals differently.", "An order of the f orbitals shifts atoms by up to 0.03 Å, which is averaged out in the structure that is given.", "The electrons with a U may settle in several states, and this is the lowest that a search found in this cell."]}, "run_times": {"this_property": ["r²SCAN+U single point with density of states, with its SCF unconverged (11 atoms, 7×7×7 k-mesh, 13×13×13 k-mesh for the density of states, spin-polarised): 11 min on 16 vCPUs (Intel Xeon).", "r²SCAN+U single point with density of states (11 atoms, 7×7×7 k-mesh, 13×13×13 k-mesh for the density of states, spin-polarised): 8.3 min on 32 vCPUs (Intel Xeon).", "Together these used 7.3 vCPU-hours."]}}